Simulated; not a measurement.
{"formula": "Sr10Bi4O3", "space_group": "I4/mmm", "property": "surface energy and work function", "of": {"face": "(0 0 1)", "terminations": ["SrBi, with Sr2O at 2.60 Å beneath it as cut", "O, with 2 Sr at 0.13 Å beneath it as cut"]}, "method": {"name": "r²SCAN+rVV10 on a slab", "program": "dft", "known_error": "In our r²SCAN tests, work functions were 0.2 eV too low on average and up to 0.7 (37 faces of 16 crystals), and five elements' mean surface energies within 21% of measurement; compounds' are untested."}, "notes": ["The surface stress is rough: in our test on one face of a metal, it went from 0.8 to 1.9 N/m with the mesh and the thickness.", "The cut breaks 15.6 Sr–Bi (3.66 Å) and 3.9 Sr–O (2.49 Å) bonds per nm², for the two new faces together.", "The slab's two sides differ, so its energy and stress are their means, and any pair of numbers is in the order of the terminations.", "The slab is bare and stoichiometric. A learned potential (PET-OMat) chose its cut and starting positions, from which r²SCAN+rVV10 relaxed it, with its middle held. A reconstruction may have been missed, and no other thickness was tried.", "The values leave out spin–orbit coupling."], "caution": "Some of these results are doubtful; see the notes after them.", "structure": {"cell": {"a": 5.062, "c": 38.423}, "sites": [["Sr", "4c", 0, 0.5, 0], ["Sr", "4e", 0, 0, 0.068], ["Sr", "4e", 0, 0, 0.2138], ["Sr", "8g", 0, 0.5, 0.1363], ["Bi", "4e", 0, 0, 0.3017], ["Bi", "4e", 0, 0, 0.4325], ["O", "2a", 0, 0, 0], ["O", "4e", 0, 0, 0.1329]], "relaxed_in": "r²SCAN+rVV10", "starting_structure": "a calculated one from the Alexandria database", "slab": {"atoms": 17, "thickness_A": 19.2, "surface_cell": {"a": 5.06, "b": 5.06, "gamma": 90.0}}}, "values": {"mean_surface_energy_J_per_m2": 0.39, "work_function_eV": [2.01, 3.36], "mean_tensile_surface_stress_averaged_over_directions_N_per_m": 0.9, "outer_atoms_move_out_from_slab_middle_A": [{"Sr": 0.17, "Bi": -0.19}, {"O": -0.49}]}, "ground_state": {"method": "r²SCAN+rVV10", "program": "dft", "energy_above_hull_meV_per_atom": 78, "magnetic_order": "none"}, "notes_on_the_results": {"notes": ["Those differ slightly, which adds to the error of any difference between the runs, and can by itself fail a check.", "The atoms of so soft a crystal can stay where the learned potential left them, with forces under the limit, so the outer atoms' moves are unsure.", "Another cut of this face gives 0.27 J/m², as the mean of its two sides."]}, "run_times": {"this_property": ["The learned potential PET-OMat, first guess at the structure, which DFT may not use (17 atoms): 16 s on 4 vCPUs (Intel Xeon).", "The learned potential PET-OMat, screening and relaxations of candidate slabs, 4 runs: from 2.2 min (at most 112 atoms, 1 face) to 7.5 min (at most 112 atoms, 12 faces) on 16 vCPUs (AMD EPYC), summing to 16 min.", "r²SCAN+rVV10 relaxation in a fixed cell (17 atoms, 64 k-points, cell with vacuum, 5 steps): 2.5 min on 4 vCPUs (Intel Xeon Platinum 8175M).", "r²SCAN+rVV10 relaxation in a fixed cell (51 atoms, 16 k-points, cell with vacuum, 6 steps): 14 min on 16 vCPUs (Intel Xeon).", "r²SCAN+rVV10 relaxation in a fixed cell, 3 runs (cell with vacuum): from 13 s (51 atoms, 16 k-points, 10 steps) to 18 s (102 atoms, 8 k-points, 11 steps) on one H100 GPU, summing to 46 s.", "r²SCAN+rVV10 single point, 4 runs (17 atoms): from 67 s (121 k-points, cell with vacuum) to 16 min (462 k-points) on 4 vCPUs, summing to 22 min.", "r²SCAN+rVV10 single point, 3 runs (cell with vacuum): from 2.5 min (51 atoms, 33 k-points) to 6.3 min (102 atoms, 22 k-points) on 16 vCPUs, summing to 12 min.", "r²SCAN+rVV10 single point, 3 runs: from 5 s (34 atoms, 286 k-points) to 11 s (102 atoms, 18 k-points, cell with vacuum) on one H100 GPU, summing to 22 s.", "r²SCAN+rVV10 relaxation in a fixed cell (17 atoms, 64 k-points, cell with vacuum, 6 steps): 5.8 min on 4 vCPUs (AMD EPYC 9R45).", "r²SCAN+rVV10 single point (17 atoms, 121 k-points, cell with vacuum): 2.7 min on 4 vCPUs (Intel Xeon 6975P-C).", "Together these used 13 vCPU-hours and 68 s of an H100.", "These runs were for 6 cuts of its faces together."]}}